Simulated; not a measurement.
{"formula": "Nb4MnRu5", "space_group": "C2/m", "property": "Bader charges", "method": {"name": "r²SCAN, with Bader's analysis of the density", "program": "our DFT code", "known_error": "In our tests on over 100 crystals, our DFT code's and VASP's mean charges of an element differed by 0.01 e in the median, and by about 0.3 e at most, in perchlorates, where our DFT code's match a calculation with all the electrons."}, "notes": ["Sites are numbered by element in the order of the structure's list, and are given only where an element's atoms differ by 0.05 e or more.", "A Bader charge is not an oxidation state: in a salt it's usually smaller, and in an alloy it also counts how the atoms share the space.", "Our own script averages the atoms' charges, and gives any maximum of the density on a bond between two like atoms of a non-metal or metalloid to those atoms.", "Electrons between the atoms, as in an electride, count as an atom's unless the density has a maximum there.", "The remaining notes are on the crystal's structure and ground state.", "r²SCAN can give a metal moments that are too large, or that the real one lacks, and can choose the wrong order."], "structure": {"cell": {"a": 14.532, "b": 4.295, "c": 5.349, "beta": 112.72}, "sites": [["Nb", "4i", 0.1979, 0, 0.2668], ["Nb", "4i", 0.4155, 0, 0.1827], ["Mn", "2a", 0, 0, 0], ["Ru", "2c", 0, 0, 0.5], ["Ru", "4i", 0.2025, 0, 0.7889], ["Ru", "4i", 0.3841, 0, 0.636]], "relaxed_in": "r²SCAN", "starting_structure": "a calculated one from the Alexandria database"}, "values": {"mean_charges_e": {"Nb": 1.17, "Mn": 0.14, "Ru": -0.97}, "charges_of_unlike_sites_e": {"Ru1": -0.7, "Ru2": -0.94, "Ru3": -1.12}, "mean_basin_volumes_Å3": {"Nb": 13.1, "Mn": 12.7, "Ru": 17.8}}, "ground_state": {"method": "r²SCAN", "program": "our DFT code", "energy_above_hull_meV_per_atom": 95, "magnetic_order": "ferromagnetic"}, "run_times": {"this_property": ["Our DFT code, r²SCAN single point with Bader charges (10 atoms, 576 k-points, spin-polarised): 65 s on 16 vCPUs (AMD EPYC)."]}}